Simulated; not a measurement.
{"formula": "HgSe", "space_group": "Pnma", "property": "spin–orbit splittings at the band edges", "method": {"name": "r²SCAN with spin–orbit coupling", "program": "dft", "known_error": "In our tests on 11 semiconductors with no atom heavier than tellurium, r²SCAN's split-off energies were typically 5% under the measured ones (in Carrier and Wei, arXiv:cond-mat/0403409), while its gaps are usually too narrow, and its spin splittings have had only one test against measurement (Sakano et al., arXiv:1205.3005)."}, "notes": ["The bands, and so the gap, were made self-consistent with spin–orbit coupling, with no atom moved.", "The crystal has an inversion, which with time reversal keeps every level twofold, so no band's spins are split."], "caution": "The crystal's structure or ground state is in some doubt; see the notes after the results.", "structure": {"cell": {"a": 8.348, "b": 4.155, "c": 6.31}, "sites": [["Hg", "4c", 0.2137, 0.25, 0.0714], ["Se", "4c", 0.4147, 0.25, 0.7633]], "relaxed_in": "r²SCAN+rVV10", "starting_structure": "a calculated one from the Alexandria database"}, "values": {"r²SCAN_gap_without_the_coupling_eV": 0.42, "r²SCAN_gap_with_the_coupling_eV": 0.42, "valence_top_at": "Γ", "conduction_bottom_at": "Γ", "valence_spin_splitting_meV": 0, "valence_spin_splitting_coefficient_α_eV_Å": 0, "conduction_spin_splitting_meV": 0, "conduction_spin_splitting_coefficient_α_eV_Å": 0}, "measured": ["Measured on HgSe (F-43m): band gap 0.0 eV (zero-gap material)."], "ground_state": {"method": "r²SCAN+rVV10", "program": "dft", "energy_above_hull_meV_per_atom": 46, "magnetic_order": "none"}, "notes_on_the_results": {"notes": ["Without the coupling, neither edge is a threefold level that lies clear of the other bands, so no split-off energy is given.", "The remaining notes are on the crystal's structure and ground state.", "The crystal lies 46 meV per atom above another structure of this formula, one from the Materials Project in space group P3_221.", "Another structure of this formula, a measured one (COD 9000047) in space group F-43m, lies 21 meV per atom below the crystal.", "In r²SCAN+rVV10, a gap as narrow as this crystal's is often half the real one, or less."]}, "run_times": {"this_property": ["r²SCAN single point, 2 runs (8 atoms): 9 s (54 k-points) and 16 s (200 k-points) on 4 vCPUs (AMD EPYC).", "r²SCAN single point with band energies (8 atoms, 96 k-points, bands at 129 k-points): 10 s on 16 vCPUs (AMD EPYC).", "r²SCAN single point with band energies (8 atoms, 96 k-points, bands at 4 k-points): 11 s on 4 vCPUs (AMD EPYC).", "r²SCAN+SOC single point with band energies (8 atoms, 80 k-points, with a search for the band edges over many further k-points): 10 s on 16 vCPUs (AMD EPYC).", "Together these used 7.7 vCPU-minutes."]}}